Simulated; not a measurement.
{"formula": "CsRbAgP", "space_group": "P2_1/m", "property": "refractive index and optical absorption", "method": {"name": "r²SCAN+rVV10 by independent particles, moved to HSE06's gap, without excitons, local fields, phonons or spin–orbit coupling", "program": "dft", "known_error": "In our tests on 54 crystals with direct gaps over 1.2 eV, it missed the refractive index measured below the gap by 3% on average, while Abbe numbers were about a quarter too high, and absorption near the edge was often only half the measured."}, "notes": ["The onsets share the error of HSE06's gap. In our tests on 80 compounds of Cu or Ag, HSE06 missed the measured gap by 0.35 eV on average, and was usually too narrow.", "The remaining notes are on the crystal's structure and ground state.", "The gap in r²SCAN+rVV10 is typically 20 to 30% too narrow, by our tests."], "caution": "Some of these results are doubtful; see the notes after them.", "structure": {"cell": {"a": 6.428, "b": 6.127, "c": 6.807, "beta": 106.77}, "sites": [["Cs", "2e", 0.4546, 0.25, 0.8158], ["Rb", "2e", 0.8047, 0.25, 0.4867], ["Ag", "2a", 0, 0, 0], ["P", "2e", 0.2232, 0.25, 0.2542]], "relaxed_in": "r²SCAN+rVV10", "starting_structure": "a calculated one from the Open Quantum Materials Database"}, "values": {"refractive_index_at_long_wavelengths": 2.52, "electronic_permittivity": 6.34, "refractive_index_at_589_nm": 3.09, "refractive_index_at_589_nm_by_polarisation": {"at 36° from a": 2.53, "at 53° from c": 3.13, "along b": 3.53}, "birefringence_at_long_wavelengths": 0.331, "birefringence_at_589_nm": 0.994, "abbe_number": null, "onset_of_direct_absorption_at_1_per_μm_eV": 1.87, "onset_above_band_gap_eV": 0.21, "onset_of_direct_absorption_at_10_per_μm_eV": 2.4, "direct_absorption_at_589_nm_per_μm": 1.6, "efficiency_of_an_ideal_solar_cell_0.5_μm_thick_by_direct_absorption_percent": 22.5}, "ground_state": {"method": "r²SCAN+rVV10", "program": "dft", "energy_above_hull_meV_per_atom": 2, "magnetic_order": "none"}, "notes_on_the_results": {"notes": ["Every transition is moved up by 0.41 eV, which makes the least direct gap 1.67 eV, as in HSE06. That is also its band gap, to within 0.02 eV.", "The transition across r²SCAN+rVV10's least direct gap, at Γ, is weak: its Kane energy 2|p|²/m is 0.27 eV, as a mean over polarisations. The first transition at that point whose mean Kane energy is 1 eV or more lies 0.45 eV higher.", "Some polarisation reaches 1 per μm at 1.73 eV, and at 2.16 eV all of them do, a spread of 0.43 eV. The first polarisation lies at 33° from c and the last nearly perpendicular to the ab plane, 43° apart.", "Up to 9 eV, the mean ε₂, smoothed by 0.1 eV, has a peak of 9.4 at 3.6 eV.", "Light of 589 nm lies above the direct gap, so the index there is the real part of a complex one, which we haven't tested and which can change fast with the wavelength. The mean index rises by 0.4773 from 656 to 486 nm, for an Abbe number of 4.4, which doesn't count, since the crystal absorbs at or near those wavelengths.", "Sunlight (AM1.5G) offers 23.7 mA/cm² above the band gap of 1.66 eV, of which a film 500 nm thick on a mirror, with no reflection at its front, absorbs 18.0. With only the radiative loss of a perfect absorber with that gap, a film's efficiency would be 22.5%."]}, "run_times": {"this_property": ["HSE06 single point with band energies (8 atoms, 72 k-points, bands at 4 k-points): 71 s on 16 vCPUs (AMD EPYC).", "r²SCAN+rVV10 single point with independent-particle optics (8 atoms, 72 k-points, 36-point k-mesh for the optics, 87 bands, k·p interpolation between the k-points): 38 s on 4 vCPUs (Intel Xeon).", "r²SCAN+rVV10 single point with independent-particle optics (8 atoms, 72 k-points, 1 k-point for the optics, 14 empty bands): 23 s on 4 vCPUs (Intel Xeon).", "Together these used 23 vCPU-minutes."]}}